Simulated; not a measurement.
{"material": "amorphous Ti₆₃La₃₇ oxide", "nominal_atomic_percent": {"La": 13.14, "O": 64.48, "Ti": 22.38}, "how_its_cells_were_made": "The learned potential PET-MAD-S 1.6 cooled 6 melts of about 101 atoms (starting temperature 3200 to 3800 K) at 71 to 83 K/ps, with its pressure corrected to DFT's, to 45% of their starting temperature, and then to 300 K in a few ps. VASP, in r²SCAN+rVV10 without spin, then relaxed each glass's atoms and volume at 0 K. Springs kept the hot anions from pairing. So fast a quench leaves more disorder than a real glass has, and the composition may really crystallise or unmix.", "cell": "Number 2 of 6. One cell's values scatter about the glass's.", "atoms_in_the_cell": {"La": 12, "O": 62, "Ti": 22}, "structure": {"method": "A learned potential's quench, last relaxed in r²SCAN+rVV10 by our DFT code.", "cubic_cell_side_angstrom": 10.766, "positions_angstrom": {"La": [[3.39, 7.5, 9.76], [8.75, 3.77, 0.97], [7.99, 4.89, 7.88], [5.49, 9.23, 1.58], [7.18, 6.43, 4.0], [0.17, 2.8, 8.25], [8.38, 0.46, 3.33], [1.04, 8.82, 1.81], [4.46, 0.65, 4.51], [3.7, 4.07, 7.35], [0.1, 8.79, 8.28], [8.16, 0.37, 9.92]], "O": [[0.03, 4.63, 4.07], [7.23, 9.3, 0.18], [2.23, 4.02, 2.1], [2.34, 2.14, 7.6], [10.71, 5.37, 1.13], [8.39, 8.53, 3.57], [6.48, 8.23, 5.78], [9.23, 9.19, 6.24], [3.83, 7.51, 5.67], [9.65, 4.4, 9.52], [9.98, 4.16, 6.61], [3.85, 5.6, 0.25], [8.46, 2.18, 7.9], [5.13, 7.26, 2.91], [4.29, 6.19, 8.11], [0.5, 0.36, 7.22], [9.21, 6.64, 5.41], [2.37, 9.03, 7.62], [6.66, 4.23, 10.18], [7.14, 7.12, 8.0], [4.65, 0.81, 0.61], [9.94, 1.84, 10.16], [5.77, 5.57, 5.98], [7.9, 4.32, 5.3], [0.04, 7.2, 3.24], [8.58, 9.04, 8.8], [4.85, 3.63, 1.32], [1.59, 4.7, 9.73], [1.3, 1.89, 4.32], [2.3, 6.77, 2.16], [6.1, 3.37, 7.25], [3.6, 2.05, 2.94], [6.17, 10.61, 3.23], [9.65, 10.59, 1.26], [5.16, 8.74, 8.4], [10.47, 6.41, 8.05], [10.66, 10.03, 4.11], [4.4, 0.43, 6.86], [1.7, 5.06, 6.69], [1.06, 10.48, 10.24], [4.3, 3.07, 5.13], [8.55, 2.92, 3.24], [9.65, 1.62, 5.24], [1.73, 0.34, 1.92], [0.81, 7.73, 5.86], [8.89, 6.76, 10.31], [5.89, 7.11, 10.64], [4.08, 3.21, 9.67], [7.19, 1.88, 0.75], [6.7, 1.76, 5.34], [2.32, 10.58, 5.59], [3.43, 0.11, 9.14], [6.04, 1.31, 9.1], [0.94, 7.5, 10.2], [3.18, 5.3, 4.1], [7.2, 5.48, 1.74], [10.72, 2.33, 1.92], [6.93, 10.54, 7.41], [2.1, 2.11, 0.32], [3.26, 9.27, 0.71], [5.8, 4.31, 3.59], [2.69, 8.75, 3.81]], "Ti": [[2.44, 0.36, 7.47], [2.38, 8.63, 5.76], [4.04, 3.84, 3.3], [0.17, 5.79, 6.35], [9.47, 3.44, 4.68], [1.7, 2.18, 2.53], [5.54, 2.36, 0.06], [7.53, 7.77, 9.88], [5.11, 10.52, 8.36], [2.87, 0.32, 0.19], [0.15, 0.94, 0.63], [5.33, 7.07, 6.88], [6.92, 1.7, 7.26], [0.9, 5.58, 2.66], [2.94, 3.98, 0.1], [5.82, 5.34, 0.58], [6.17, 3.58, 5.25], [0.03, 5.85, 9.99], [7.67, 8.86, 7.03], [9.81, 8.17, 4.58], [3.51, 7.05, 3.61], [0.44, 0.58, 5.23]]}}, "density": {"method": "The volume that VASP's r²SCAN+rVV10 gave after the learned potential's quench.", "known_error": "It was 4% from the measured density (root mean square) in 45 oxide glasses and dense films.", "g_per_cm3": 4.94}, "thermal_conductivity": {"method": "Calculated by the harmonic theory of Allen and Feldman, in r²SCAN+rVV10 without spin, by our plane-wave PAW DFT code. That relaxed the cell's atoms again at its volume, to 0.003 eV/Å, and found its force constants by perturbation theory, at 500 eV and Γ. They were interpolated to 4×4×4 wavevectors, with the long-ranged forces of the Born charges. A mode's diffusivity sums its couplings to the others by the heat flux, and we gave that sum's delta function a Gaussian's standard deviation of 1.2 meV, which is four spacings of the lower half of the modes. The modes have Bose–Einstein statistics, and the structure is frozen at every temperature. Anharmonicity, the long free paths of sound waves, any electrons' heat and a film's interfaces are left out.", "known_error": "It usually reads low, and it failed its check on films. For about 55 bulk oxide glasses at room temperature, it gave a median 0.8 of the measured value, and 0.65 to 1.1 for eight in ten. About a quarter of those were measured as diffusivities, which we multiplied by our own heat capacities. For 19 oxide and nitride films the median was 0.8 too, but that range was 0.5 to 1.6, and it predicted the changes between one laboratory's films no better than assuming none. In–Zn and In–Ga–Zn oxides read 0.45 to 0.75, and no oxide of Hf or Zr could be checked. Other temperatures are nearly unchecked, and the cold values can be much lower still, as Si₃N₄'s was at 100 K.", "cautions": ["Some of these results are doubtful; see the notes after them."], "at_300_k_w_per_m_k": 0.876, "along_x_y_and_z_at_300_k_w_per_m_k": [0.884, 0.92, 0.824], "by_temperature_w_per_m_k": {"100 K": 0.42, "150 K": 0.591, "200 K": 0.718, "250 K": 0.81, "300 K": 0.876, "400 K": 0.959, "500 K": 1.01, "600 K": 1.03}, "notes_on_the_results": {"cautions": ["In this cell, some interpolated modes away from Γ are imaginary, and are left out."]}}, "dielectric_response": {"method": "Perturbation theory in r²SCAN+rVV10 by our DFT code, on a shifted 2×2×2 mesh, with the ions' part from the harmonic modes at Γ. One soft mode can dominate that part in a cell.", "known_error": "These weren't themselves checked against measurements. In 356 oxide cells both constants were a median 2% above those of a method in VASP, whose static constant erred by about 25% against measured oxides. That one was 1.6 to 1.8 times too high for five of nine films with much La or Zr, and only 0.4 to 0.6 of the four highest measured constants, those of Nb₂O₅, SrTa₂O₆, LaLuO₃ and a bismuth borate.", "electronic_dielectric_constant": 4.83, "static_dielectric_constant": 29.4, "mean_born_charges_e": {"La": 4.42, "O": -2.58, "Ti": 4.85}}, "run_times": ["r²SCAN+rVV10 relaxation, perturbation theory with a field and Allen–Feldman sums in our DFT code (96 atoms): 494 s on 16 vCPUs (AMD EPYC)."]}